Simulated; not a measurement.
{"formula": "V4Cr3", "space_group": "Cm", "property": "magnetic moments under pressure", "method": {"name": "r²SCAN, from cells of slightly less and more volume with the shape and atoms relaxed, at 0 K", "program": "dft", "known_error": "In our tests of r²SCAN on three strongly magnetic metals, the net moment's fall with pressure was within 12% of the measured one in two of them, but three times too small in YFe₂, and in 29 crystals whose d ln m/d ln V was 1 or more, another meta-GGA found no magnetic order in half, and typically differed by a factor of two in the rest."}, "notes": ["r²SCAN can give V, Cr or Mn moments that are too large, or that the real metal lacks, and may then make it far too soft. In one test, on ten metals in which a third or more of the atoms were of those elements and had at least 1 μB, three bulk moduli were 24 to 43% below the measured ones, and the rest within 18%.", "The remaining notes are on the crystal's structure and ground state.", "r²SCAN puts the magnetic metals Cr, Fe and Co too low in energy beside many of their compounds, so one that has been made can seem unstable, most of all where that element is among its competing phases.", "r²SCAN can give a metal moments that are too large, or that the real one lacks, and can choose the wrong order."], "values": {"log_moment_slope_with_log_volume": 7.79, "hydrostatic_bulk_modulus_GPa": 124}, "structure": {"cell": {"a": 9.279, "b": 2.93, "c": 6.598, "beta": 98.26}, "sites": [["V", "2a", 0, 0, 0], ["V", "2a", 0.1389, 0, 0.4288], ["V", "2a", 0.28, 0, 0.848], ["V", "2a", 0.7199, 0, 0.1436], ["Cr", "2a", 0.4273, 0, 0.2858], ["Cr", "2a", 0.5672, 0, 0.7114], ["Cr", "2a", 0.8582, 0, 0.5683]], "relaxed_in": "r²SCAN", "starting_structure": "a calculated one from the Alexandria database"}, "ground_state": {"method": "r²SCAN", "program": "dft", "energy_above_hull_meV_per_atom": 42, "magnetic_order": "antiferromagnetic"}, "notes_on_the_results": {"notes": ["With 2% less and more volume (steps of 0.02 in ln V), and the shape and atoms relaxed, in the same magnetic order, the pressure changes by +2.62 and −2.34 GPa, which is a bulk modulus of 124 GPa. Each 1% of volume changes a by 0.28%, b by 0.34% and c by 0.38%, and the angles too.", "The integral of the spin density's size, which is 1.06 μB per atom, changes by −16.36% when squeezed and by +14.79% when stretched, so d ln m/d ln V is 7.79."]}, "run_times": {"this_property": ["r²SCAN relaxation in a fixed cell, 9 runs (14 atoms, 480 k-points, spin-polarised): from 59 s (2 steps) to 1.8 min (4 steps) on 16 vCPUs, summing to 13 min."]}}